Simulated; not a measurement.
{"formula": "Ti12GaAl3", "space_group": "Pmmm", "property": "altermagnetism and spin splitting", "method": {"name": "r²SCAN", "program": "dft", "known_error": "Its classing of a given order agreed with a second analysis for all 137 antiferromagnets in our tests, so it is as sure as the calculated order and structure."}, "notes": ["In the calculated order, spins are opposed in all of the Ti4–Ti4 pairs at 2.52 Å and in none of the Ti5–Ti5 pairs at 2.54 Å. An element's sites are numbered as they come in the structure. The real crystal's pattern can be another.", "The remaining notes are on the crystal's structure and ground state.", "r²SCAN can give a metal moments that are too large, or that the real one lacks, and can choose the wrong order."], "structure": {"cell": {"a": 5.124, "b": 5.109, "c": 10.186}, "sites": [["Ti", "2m", 0, 0.2515, 0], ["Ti", "2n", 0, 0.2498, 0.5], ["Ti", "2s", 0.5, 0, 0.1243], ["Ti", "2s", 0.5, 0, 0.3762], ["Ti", "4x", 0.2517, 0.5, 0.2476], ["Ga", "1f", 0.5, 0.5, 0], ["Al", "1h", 0.5, 0.5, 0.5], ["Al", "2q", 0, 0, 0.2493]], "relaxed_in": "r²SCAN", "starting_structure": "a calculated one from the Alexandria database"}, "values": {"is_altermagnet": false, "largest_spin_moment_within_a_sphere_μB": 0.66}, "ground_state": {"method": "r²SCAN", "program": "dft", "energy_above_hull_meV_per_atom": 51, "magnetic_order": "antiferromagnetic"}, "notes_on_the_results": {"notes": ["It isn't an altermagnet, since a translation takes one spin's atoms to the other's, which makes the two spins' bands the same at every k-point. None of the orders that were searched is one."]}}